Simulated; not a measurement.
{"formula": "Zr2Mn3Ni", "space_group": "R-3m", "property": "magnetic moments under pressure", "method": {"name": "r²SCAN, from cells of slightly less and more volume with the shape and atoms relaxed, at 0 K", "program": "dft", "known_error": "In our tests of r²SCAN on three strongly magnetic metals, the net moment's fall with pressure was within 12% of the measured one in two of them, but three times too small in YFe₂, and in 29 crystals whose d ln m/d ln V was 1 or more, another meta-GGA found no magnetic order in half, and typically differed by a factor of two in the rest."}, "notes": ["r²SCAN can give V, Cr or Mn moments that are too large, or that the real metal lacks, and may then make it far too soft. In one test, on ten metals in which a third or more of the atoms were of those elements and had at least 1 μB, three bulk moduli were 24 to 43% below the measured ones, and the rest within 18%.", "The remaining notes are on the crystal's structure and ground state.", "r²SCAN can give a metal moments that are too large, or that the real one lacks, and can choose the wrong order.", "r²SCAN's large moments on Mn made several metals' volumes over 5% too large in our tests."], "values": {"log_moment_slope_with_log_volume": 0.96, "hydrostatic_bulk_modulus_GPa": 109}, "structure": {"cell": {"a": 5.222, "c": 12.182}, "sites": [["Zr", "6c", 0, 0, 0.3739], ["Mn", "9d", 0.5, 0, 0.5], ["Ni", "3a", 0, 0, 0]], "relaxed_in": "r²SCAN", "starting_structure": "a calculated one from the Alexandria database"}, "ground_state": {"method": "r²SCAN", "program": "dft", "energy_above_hull_meV_per_atom": 0, "magnetic_order": "ferrimagnetic"}, "notes_on_the_results": {"notes": ["With 2% less and more volume (steps of 0.02 in ln V), and the shape and atoms relaxed, in the same magnetic order, the pressure changes by +2.27 and −2.11 GPa, which is a bulk modulus of 109 GPa. Each 1% of volume changes a by 0.34% and c by 0.32%.", "The integral of the spin density's size, which is 2.30 μB per atom, changes by −1.97% when squeezed and by +1.85% when stretched, so d ln m/d ln V is 0.96. The net moment changes by −0.075 and +0.076 μB per formula unit."]}, "run_times": {"this_property": ["r²SCAN relaxation in a fixed cell, 5 runs (6 atoms, 1,024 k-points, spin-polarised): from 6 s (1 step) to 46 s (3 steps) on 16 vCPUs, summing to 1.9 min."]}}